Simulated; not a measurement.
{"material": "amorphous Si₅₉Mg₂₈Zr₈Y₅ oxynitride with 15% N", "nominal_atomic_percent": {"Mg": 10.87, "N": 9.18, "O": 52.01, "Si": 22.9, "Y": 1.94, "Zr": 3.1}, "how_its_cells_were_made": "The learned potential PET-MAD-S 1.6 cooled 6 melts of about 101 atoms (starting temperature 3600 to 4300 K) at 79 to 95 K/ps, with its pressure corrected to DFT's, to 45% of their starting temperature, and then to 300 K in a few ps. VASP, in r²SCAN+rVV10 without spin, then relaxed each glass's atoms and volume at 0 K. Springs kept the hot anions from pairing. So fast a quench leaves more disorder than a real glass has, and the composition may really crystallise or unmix.", "cells": 6, "density": {"method": "The volume that VASP's r²SCAN+rVV10 gave after the learned potential's quench.", "known_error": "It was 4% from the measured density (root mean square) in 45 oxide glasses and dense films.", "g_per_cm3": 3.12}, "thermal_conductivity": {"method": "Calculated by the harmonic theory of Allen and Feldman, in r²SCAN+rVV10 without spin, by our plane-wave PAW DFT code. That relaxed each cell's atoms again at its volume, to 0.003 eV/Å, and found its force constants by perturbation theory, at 500 eV and Γ. They were interpolated to 4×4×4 wavevectors, with the long-ranged forces of the Born charges. A mode's diffusivity sums its couplings to the others by the heat flux, and we gave that sum's delta function a Gaussian's standard deviation of 1.4 meV, which is four spacings of the lower half of the modes. The modes have Bose–Einstein statistics, and the structure is frozen at every temperature. Anharmonicity, the long free paths of sound waves, any electrons' heat and a film's interfaces are left out.", "known_error": "It usually reads low, and it failed its check on films. For about 55 bulk oxide glasses at room temperature, it gave a median 0.8 of the measured value, and 0.65 to 1.1 for eight in ten. About a quarter of those were measured as diffusivities, which we multiplied by our own heat capacities. For 19 oxide and nitride films the median was 0.8 too, but that range was 0.5 to 1.6, and it predicted the changes between one laboratory's films no better than assuming none. In–Zn and In–Ga–Zn oxides read 0.45 to 0.75, and no oxide of Hf or Zr could be checked. Other temperatures are nearly unchecked, and the cold values can be much lower still, as Si₃N₄'s was at 100 K.", "numerical_tests": "In tests on three to fourteen oxide cells each, other k-points, a higher cutoff or HSE06 moved the value at 300 K by under 2%. Twice the atoms moved Al₂O₃'s by 2%, and SiO₂'s by −1 ± 8%. VASP's force constants, with our own sum, agreed within 3% in two cells.", "cautions": ["Some of these results are doubtful; see the notes after them."], "at_300_k_w_per_m_k": 0.969, "its_standard_error_over_the_cells": 0.01, "by_cell_at_300_k_w_per_m_k": {"1": 0.929, "2": 0.959, "3": 0.962, "4": 0.995, "5": 0.944, "6": 1.03}, "thermal_diffusivity_at_300_k_mm2_per_s": 0.452, "by_temperature_w_per_m_k": {"100 K": 0.457, "150 K": 0.658, "200 K": 0.798, "250 K": 0.897, "300 K": 0.969, "400 K": 1.06, "500 K": 1.12, "600 K": 1.16}, "notes_on_the_results": {"cautions": ["In cell 5, some interpolated modes away from Γ are imaginary, and are left out."]}}, "minimum_thermal_conductivity": {"method": "Cahill and Pohl's formula, for comparison, with the speeds of sound from Voigt's averages of VASP's r²SCAN+rVV10 elastic constants. For those a learned potential proposed how the ions follow a strain.", "known_error": "For about 75 oxides and nitrides, the value at 300 K was a median 1.0 times the measured one, and 0.7 to 1.6 for eight in ten. Such cells' Young's moduli average about a fifth under the measured ones, so the speeds are probably a tenth low.", "longitudinal_and_transverse_speeds_km_per_s": [6.67, 3.73], "at_300_k_w_per_m_k": 1.2, "at_high_temperature_w_per_m_k": 1.5}, "thermodynamics": {"method": "Our harmonic sums over the same r²SCAN+rVV10 modes of our DFT code, at constant volume.", "known_error": "They weren't checked against measurements. They leave out anharmonicity, expansion, the glass transition and the configurational entropy.", "heat_capacity_j_per_g_k": {"100 K": 0.235, "150 K": 0.383, "200 K": 0.506, "250 K": 0.605, "300 K": 0.686, "400 K": 0.802, "500 K": 0.877, "600 K": 0.926}, "vibrational_entropy_at_300_k_j_per_k_and_mole_of_atoms": 14.7, "zero_point_energy_mev_per_atom": 93.1}, "vibrations": {"method": "Our sums over the same harmonic r²SCAN+rVV10 modes and Allen–Feldman diffusivities of our DFT code, with the cells pooled. A participation ratio is 1 where all atoms share a mode's energy equally.", "known_error": "They weren't checked against measurements. In four cells of various glasses, VASP's wavenumbers agreed within about 5 cm⁻¹ (root mean square). So small a cell describes the lowest band poorly, and overstates a localised mode's participation ratio.", "columns": ["per cent of the modes", "their mean diffusivity in mm²/s", "per cent of the conductivity at 300 K", "their mean participation ratio at Γ", "per cent of the infrared intensity at Γ, by the Born charges of every cell"], "by_wavenumber_per_cm": {"0 to 100": [4.4, 0.926, 14.0, 0.28, 0.6], "100 to 200": [13.0, 0.639, 27.5, 0.41, 2.0], "200 to 300": [14.6, 0.507, 22.7, 0.44, 4.5], "300 to 400": [13.9, 0.404, 15.5, 0.45, 7.2], "400 to 500": [12.5, 0.34, 10.2, 0.44, 11.1], "500 to 600": [9.5, 0.258, 4.9, 0.35, 9.1], "600 to 700": [5.5, 0.177, 1.6, 0.25, 4.8], "700 to 800": [4.5, 0.144, 0.8, 0.2, 5.4], "800 to 900": [5.6, 0.123, 0.7, 0.14, 15.3], "900 to 1000": [7.4, 0.179, 1.0, 0.16, 20.5], "1000 to 1100": [6.5, 0.234, 0.9, 0.16, 15.1], "1100 to 1200": [2.5, 0.19, 0.2, 0.06, 4.1], "1200 to 1300": [0.1, 0.091, 0.0, 0.02, 0.3]}}, "dielectric_response": {"method": "Perturbation theory in r²SCAN+rVV10 by our DFT code, on a shifted 2×2×2 mesh, with the ions' part from the harmonic modes at Γ. One soft mode can dominate that part in a cell, so these are medians over every cell.", "known_error": "These weren't themselves checked against measurements. In 356 oxide cells both constants were a median 2% above those of a method in VASP, whose static constant erred by about 25% against measured oxides. That one was 1.6 to 1.8 times too high for five of nine films with much La or Zr, and only 0.4 to 0.6 of the four highest measured constants, those of Nb₂O₅, SrTa₂O₆, LaLuO₃ and a bismuth borate.", "electronic_dielectric_constant": 2.94, "static_dielectric_constant": 8.65, "mean_born_charges_e": {"Mg": 2.1, "N": -2.21, "O": -1.86, "Si": 3.16, "Y": 3.62, "Zr": 4.42}}, "run_times": ["r²SCAN+rVV10 relaxation, perturbation theory with a field and Allen–Feldman sums in our DFT code, 6 runs (98 to 103 atoms): 415 to 505 s each on 16 vCPUs (AMD EPYC)."]}